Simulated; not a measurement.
{"material": "amorphous Be₀.₇Ga₀.₃O₁.₁₅ on GaN", "family": "amorphous insulators on GaN and silicon carbide", "design": {"channel": "GaN", "host": "Be", "guest": "Ga", "share": 0.3, "nitrogen": 0}, "what": "one cell of amorphous Be₀.₇Ga₀.₃O₁.₁₅", "formula": "Be46Ga20O76", "method": "Quenched from the melt with the learned potential PET-MAD, which also gave the vibrations, and relaxed with its cell in r²SCAN (our DFT code). The gap with vibrations is from one snapshot, so its difference from the gap at rest is noisy. A gap is at Γ. It passes over one filled level for every 20 anions, and up to as many empty ones that are spread over fewer than ten atoms. The optical permittivity is from r²SCAN in VASP.", "check_against_measurements": {"summary": "Barriers for holes were compared with 18 photoemission values from three groups, mostly of simple oxides on GaN. A change of insulator within one group's values was 0.63 eV off, against 1.03 eV for predicting no change, but among the metal oxides alone it was hardly better than predicting no change. Barriers for electrons failed the same check (1.6 eV off, no better than no change), and oxynitrides, the interface's own dipole and the other properties are unchecked.", "properties": {"barrier for holes": {"bar": "missed, with an error in a change of 0.63 eV, where 0.5 was allowed and predicting no change gives 1.03", "least_change_taken_as_resolved": "0.65 eV"}}, "failed": {"barrier for electrons": "an error in a change of 1.63 eV, against a bar of 0.50 and 1.60 for predicting no change"}}, "known_limit": "Against 12 measured cases on GaN and SiC, ten of this method's conduction edges were within about 0.8 eV, as often high as low. MgO's was about 3 eV too low, and that of an oxide of Al and Ti 1.5 eV too high. So a change in the barrier for electrons between insulators was no better than predicting none.", "caveats": ["By our own rule, a cell is partly crystallised if its cations' strongest Bragg peak is over half a perfect crystal's. Glassy ones have 0.15 to 0.4 of it, and some lie between.", "The hybrid's gaps of these glasses can miss those of real films by about 2 eV either way. Silica's is 9.9 eV against a measured 8.9 (Afanas'ev and Stesmans, 2000), and MgO's barriers on GaN are 2.3 eV for holes and 0.1 for electrons, against a measured 1.2 and 2.8 (Supardan and colleagues, 2019)."], "quench_ps": 13.8, "partly_crystallised": false, "density_g_cm3": 3.252, "optical_permittivity_zz": 2.758, "gap_ev": {"r2scan": 3.766, "hse06": 4.942, "dielectric_dependent_pbe0": 6.833, "dielectric_dependent_pbe0_with_vibrations": 6.548}, "cations": {"Be": {"anions_around": 3.478, "median_bond_angstrom": 1.588}, "Ga": {"anions_around": 4.25, "median_bond_angstrom": 1.867}}, "largest_force_left_ev_angstrom": 0.033, "structure_from_learned_potential": {"lattice_angstrom": [[11.586, 0.0, 0.0], [0.0, 11.586, 0.0], [0.0, 0.0, 11.586]], "sites_fractional": [["Ga", 0.0691, 0.1138, 0.3216], ["Be", 0.2847, 0.0783, 0.5089], ["Be", 0.6806, 0.5125, 0.426], ["Be", 0.4934, 0.1068, 0.3668], ["O", 0.81, 0.554, 0.7378], ["O", 0.3422, 0.9806, 0.5813], ["Be", 0.6839, 0.9734, 0.0978], ["Be", 0.5827, 0.3932, 0.5965], ["Ga", 0.9959, 0.4819, 0.0244], ["Ga", 0.2568, 0.2581, 0.4173], ["Be", 0.7365, 0.1369, 0.3626], ["O", 0.1538, 0.6615, 0.5172], ["O", 0.2042, 0.1629, 0.5923], ["O", 0.6002, 0.1817, 0.3179], ["O", 0.0321, 0.257, 0.4016], ["O", 0.2183, 0.3536, 0.295], ["O", 0.5939, 0.9872, 0.8325], ["O", 0.1172, 0.4749, 0.9272], ["Be", 0.0808, 0.1153, 0.0411], ["O", 0.7565, 0.1629, 0.853], ["Be", 0.4819, 0.211, 0.5457], ["O", 0.501, 0.567, 0.8153], ["Ga", 0.639, 0.8415, 0.8837], ["Be", 0.9129, 0.6898, 0.9919], ["Be", 0.6462, 0.0938, 0.8978], ["O", 0.9566, 0.0336, 0.567], ["Be", 0.3569, 0.5997, 0.1312], ["O", 0.3492, 0.2528, 0.7946], ["O", 0.92, 0.3866, 0.812], ["Be", 0.8016, 0.847, 0.0807], ["O", 0.365, 0.5789, 0.6045], ["O", 0.0042, 0.364, 0.1334], ["Ga", 0.4484, 0.8947, 0.4999], ["Be", 0.1412, 0.478, 0.7829], ["O", 0.5433, 0.3691, 0.72], ["Be", 0.4226, 0.3571, 0.1101], ["Be", 0.7738, 0.5988, 0.1053], ["Ga", 0.5742, 0.501, 0.2242], ["Be", 0.6738, 0.8445, 0.653], ["O", 0.234, 0.5502, 0.1646], ["Be", 0.8045, 0.6812, 0.7849], ["Be", 0.793, 0.414, 0.2384], ["O", 0.0534, 0.5432, 0.3241], ["O", 0.7832, 0.6053, 0.409], ["Be", 0.8811, 0.5463, 0.3307], ["Ga", 0.4827, 0.0059, 0.7189], ["O", 0.7008, 0.7647, 0.7579], ["Be", 0.7332, 0.9044, 0.456], ["Be", 0.6801, 0.2713, 0.8614], ["Be", 0.6125, 0.9172, 0.3095], ["O", 0.7358, 0.0028, 0.368], ["O", 0.2126, 0.104, 0.3841], ["O", 0.4999, 0.154, 0.6627], ["Ga", 0.8937, 0.0881, 0.8538], ["O", 0.3564, 0.9582, 0.8055], ["O", 0.7687, 0.3314, 0.1164], ["Be", 0.7252, 0.4345, 0.0227], ["O", 0.8139, 0.1552, 0.2375], ["Ga", 0.6622, 0.2128, 0.1656], ["O", 0.5863, 0.9029, 0.1743], ["O", 0.3736, 0.7603, 0.4668], ["Be", 0.9453, 0.476, 0.7058], ["O", 0.0161, 0.7737, 0.6739], ["Be", 0.818, 0.463, 0.8505], ["Be", 0.7822, 0.4972, 0.6162], ["Be", 0.5205, 0.1764, 0.0115], ["O", 0.8074, 0.9426, 0.1671], ["O", 0.6568, 0.8131, 0.3936], ["O", 0.7738, 0.8956, 0.5804], ["O", 0.1458, 0.9586, 0.7165], ["O", 0.5032, 0.9761, 0.3748], ["Ga", 0.3192, 0.9864, 0.9576], ["O", 0.2509, 0.7879, 0.664], ["Ga", 0.2722, 0.4885, 0.9532], ["O", 0.6485, 0.5315, 0.0891], ["Be", 0.1632, 0.6052, 0.394], ["Be", 0.2957, 0.699, 0.5784], ["O", 0.8325, 0.5402, 0.2065], ["O", 0.5281, 0.2821, 0.103], ["O", 0.843, 0.5137, 0.9812], ["Ga", 0.9137, 0.2227, 0.1258], ["O", 0.9033, 0.7281, 0.8649], ["Be", 0.3876, 0.5494, 0.7344], ["O", 0.6667, 0.4863, 0.5566], ["O", 0.6695, 0.4081, 0.3203], ["O", 0.5492, 0.8888, 0.6241], ["Ga", 0.0532, 0.3819, 0.2892], ["O", 0.9926, 0.1697, 0.7592], ["O", 0.8977, 0.9483, 0.7751], ["O", 0.8899, 0.4214, 0.5866], ["O", 0.1046, 0.8841, 0.4961], ["O", 0.1878, 0.0996, 0.9627], ["O", 0.7344, 0.9084, 0.9845], ["O", 0.0627, 0.1499, 0.17], ["O", 0.8884, 0.4037, 0.3392], ["O", 0.3289, 0.8762, 0.0629], ["Be", 0.1235, 0.8499, 0.6356], ["O", 0.4254, 0.6941, 0.2009], ["Be", 0.3214, 0.4937, 0.5154], ["O", 0.2813, 0.4985, 0.7935], ["Be", 0.0032, 0.9602, 0.4652], ["Be", 0.0089, 0.2976, 0.7798], ["Ga", 0.4686, 0.822, 0.1053], ["O", 0.0229, 0.6403, 0.0657], ["O", 0.8138, 0.7198, 0.0746], ["O", 0.7577, 0.2324, 0.4551], ["O", 0.5726, 0.6018, 0.3568], ["Be", 0.6843, 0.6889, 0.3794], ["O", 0.3192, 0.3507, 0.024], ["O", 0.638, 0.0993, 0.0518], ["O", 0.4027, 0.1156, 0.0042], ["O", 0.5304, 0.7568, 0.9644], ["O", 0.6882, 0.4052, 0.886], ["Ga", 0.2978, 0.217, 0.9413], ["Be", 0.2757, 0.9171, 0.7011], ["O", 0.5459, 0.3147, 0.4995], ["Be", 0.0754, 0.6589, 0.6381], ["O", 0.9536, 0.1338, 0.9947], ["Be", 0.9539, 0.8204, 0.7815], ["O", 0.9664, 0.9969, 0.3421], ["Be", 0.5777, 0.4589, 0.8112], ["Be", 0.4771, 0.6403, 0.9249], ["Be", 0.2901, 0.4671, 0.2638], ["O", 0.1254, 0.3447, 0.7455], ["O", 0.3984, 0.163, 0.4501], ["O", 0.162, 0.7282, 0.3152], ["Be", 0.6385, 0.2935, 0.4044], ["Be", 0.8732, 0.9597, 0.6411], ["Ga", 0.1075, 0.6431, 0.1959], ["O", 0.3776, 0.5955, 0.0013], ["Ga", 0.8909, 0.313, 0.4712], ["Ga", 0.2519, 0.2919, 0.6768], ["Ga", 0.4181, 0.6621, 0.3561], ["O", 0.5603, 0.2121, 0.8815], ["Be", 0.4884, 0.2475, 0.7663], ["Be", 0.1409, 0.7774, 0.4364], ["O", 0.0569, 0.5484, 0.7039], ["Ga", 0.0788, 0.084, 0.6592], ["Be", 0.8441, 0.0075, 0.2733], ["O", 0.3031, 0.5439, 0.3849], ["O", 0.4217, 0.4587, 0.201], ["O", 0.29, 0.3653, 0.537]]}, "structure_after_r2scan": {"lattice_angstrom": [[11.459, 0.076, 0.026], [0.076, 11.789, 0.101], [0.026, 0.101, 11.435]], "sites_fractional": [["Ga", 0.0718, 0.1142, 0.3201], ["Be", 0.2912, 0.0824, 0.5057], ["Be", 0.6799, 0.5127, 0.4261], ["Be", 0.4936, 0.1078, 0.366], ["O", 0.809, 0.5538, 0.7372], ["O", 0.3438, 0.9827, 0.5797], ["Be", 0.6865, 0.9732, 0.0957], ["Be", 0.5801, 0.3931, 0.5968], ["Ga", 0.9931, 0.4836, 0.022], ["Ga", 0.2449, 0.2599, 0.4232], ["Be", 0.7384, 0.1356, 0.3662], ["O", 0.1536, 0.6634, 0.5192], ["O", 0.2069, 0.1678, 0.59], ["O", 0.6028, 0.1819, 0.3213], ["O", 0.0379, 0.2557, 0.4057], ["O", 0.2165, 0.3586, 0.2976], ["O", 0.5953, 0.989, 0.8313], ["O", 0.1183, 0.4765, 0.9278], ["Be", 0.0801, 0.1178, 0.0398], ["O", 0.7568, 0.1625, 0.8481], ["Be", 0.4816, 0.2138, 0.5442], ["O", 0.5034, 0.5651, 0.8166], ["Ga", 0.64, 0.8436, 0.8825], ["Be", 0.9087, 0.6905, 0.9935], ["Be", 0.6468, 0.0938, 0.895], ["O", 0.9584, 0.0343, 0.5636], ["Be", 0.3423, 0.6209, 0.1236], ["O", 0.3488, 0.2499, 0.7978], ["O", 0.9198, 0.3857, 0.8152], ["Be", 0.7988, 0.8432, 0.084], ["O", 0.3669, 0.5796, 0.6037], ["O", 0.0041, 0.3662, 0.1319], ["Ga", 0.4479, 0.8945, 0.4973], ["Be", 0.1423, 0.4756, 0.7841], ["O", 0.5397, 0.3687, 0.722], ["Be", 0.4221, 0.3513, 0.1181], ["Be", 0.7693, 0.5961, 0.1052], ["Ga", 0.5701, 0.4981, 0.2261], ["Be", 0.6757, 0.8441, 0.6506], ["O", 0.2336, 0.5535, 0.1643], ["Be", 0.8027, 0.679, 0.7841], ["Be", 0.7928, 0.4133, 0.2402], ["O", 0.0486, 0.5439, 0.3267], ["O", 0.7846, 0.6032, 0.4114], ["Be", 0.8828, 0.5436, 0.3318], ["Ga", 0.4834, 0.009, 0.7149], ["O", 0.6991, 0.7635, 0.7566], ["Be", 0.7357, 0.9026, 0.4538], ["Be", 0.6801, 0.2695, 0.8609], ["Be", 0.6102, 0.9155, 0.3064], ["O", 0.7382, 0.0035, 0.3694], ["O", 0.2157, 0.1054, 0.3828], ["O", 0.5006, 0.1566, 0.6626], ["Ga", 0.895, 0.087, 0.8517], ["O", 0.3572, 0.9611, 0.8045], ["O", 0.7686, 0.3319, 0.1182], ["Be", 0.7227, 0.4334, 0.0237], ["O", 0.8167, 0.1527, 0.2362], ["Ga", 0.6647, 0.2104, 0.1661], ["O", 0.5864, 0.9014, 0.1708], ["O", 0.3746, 0.7619, 0.4655], ["Be", 0.947, 0.4732, 0.7054], ["O", 0.019, 0.7739, 0.6769], ["Be", 0.8159, 0.4622, 0.8505], ["Be", 0.782, 0.4975, 0.6152], ["Be", 0.5209, 0.1735, 0.0142], ["O", 0.8097, 0.9385, 0.1683], ["O", 0.6604, 0.8125, 0.3907], ["O", 0.7795, 0.8921, 0.579], ["O", 0.1459, 0.9588, 0.7137], ["O", 0.5025, 0.9779, 0.3711], ["Ga", 0.3182, 0.9904, 0.9572], ["O", 0.2557, 0.7902, 0.665], ["Ga", 0.2746, 0.4868, 0.9555], ["O", 0.644, 0.529, 0.0883], ["Be", 0.1608, 0.6066, 0.3957], ["Be", 0.2992, 0.7011, 0.5799], ["O", 0.8315, 0.5371, 0.2064], ["O", 0.5278, 0.2763, 0.104], ["O", 0.8383, 0.5141, 0.9801], ["Ga", 0.9151, 0.2267, 0.1247], ["O", 0.9, 0.727, 0.8646], ["Be", 0.3903, 0.5464, 0.7343], ["O", 0.6645, 0.4852, 0.558], ["O", 0.6703, 0.409, 0.3236], ["O", 0.5518, 0.892, 0.6212], ["Ga", 0.0528, 0.3835, 0.2888], ["O", 0.9921, 0.1706, 0.7542], ["O", 0.899, 0.9483, 0.7753], ["O", 0.8906, 0.4198, 0.5879], ["O", 0.1056, 0.8821, 0.4939], ["O", 0.1872, 0.1022, 0.9607], ["O", 0.737, 0.9072, 0.9833], ["O", 0.0662, 0.1562, 0.1681], ["O", 0.8899, 0.4006, 0.3407], ["O", 0.3265, 0.8776, 0.062], ["Be", 0.1256, 0.8499, 0.6356], ["O", 0.4197, 0.697, 0.1988], ["Be", 0.3207, 0.4946, 0.5169], ["O", 0.2844, 0.4923, 0.7929], ["Be", 0.0056, 0.9605, 0.4623], ["Be", 0.0076, 0.2954, 0.7809], ["Ga", 0.4685, 0.823, 0.1021], ["O", 0.0192, 0.6395, 0.0635], ["O", 0.8066, 0.7173, 0.0769], ["O", 0.7604, 0.2307, 0.4572], ["O", 0.5728, 0.6034, 0.3547], ["Be", 0.6858, 0.6883, 0.3792], ["O", 0.32, 0.35, 0.0283], ["O", 0.6417, 0.0978, 0.0521], ["O", 0.4027, 0.1138, 0.0098], ["O", 0.5312, 0.7563, 0.9627], ["O", 0.6873, 0.4012, 0.887], ["Ga", 0.298, 0.2182, 0.9472], ["Be", 0.2776, 0.9179, 0.7005], ["O", 0.5453, 0.3167, 0.4994], ["Be", 0.0745, 0.6593, 0.6399], ["O", 0.9525, 0.1357, 0.9936], ["Be", 0.9521, 0.8199, 0.7827], ["O", 0.9707, 0.9975, 0.3374], ["Be", 0.5766, 0.4556, 0.8129], ["Be", 0.4783, 0.6417, 0.9234], ["Be", 0.2921, 0.4682, 0.265], ["O", 0.124, 0.3447, 0.748], ["O", 0.4, 0.165, 0.4499], ["O", 0.1571, 0.7268, 0.3134], ["Be", 0.64, 0.2937, 0.4056], ["Be", 0.8757, 0.9599, 0.6394], ["Ga", 0.101, 0.6414, 0.1966], ["O", 0.3729, 0.6009, 0.9975], ["Ga", 0.893, 0.3103, 0.4751], ["Ga", 0.2527, 0.2932, 0.679], ["Ga", 0.416, 0.6618, 0.3563], ["O", 0.5603, 0.2107, 0.8825], ["Be", 0.4873, 0.2465, 0.7672], ["Be", 0.1404, 0.7766, 0.435], ["O", 0.0567, 0.5475, 0.7034], ["Ga", 0.0813, 0.0853, 0.6553], ["Be", 0.8459, 0.008, 0.271], ["O", 0.301, 0.5465, 0.3857], ["O", 0.4225, 0.4443, 0.2129], ["O", 0.2885, 0.3685, 0.5383]]}, "run_times": ["r²SCAN and HSE06 on the channel's crystal in our DFT code (4 atoms): 11 s on 16 vCPUs (Intel Xeon).", "melt, quench and vibrations of the glass with PET-MAD, 6 runs (142 atoms): 1,276 to 2,958 s each on 4 vCPUs (AMD EPYC, Intel Xeon).", "r²SCAN relaxation of the glass in our DFT code, 6 runs (142 atoms): 144 to 453 s each on 16 vCPUs (AMD EPYC).", "levels of the glass in our DFT code, once with HSE06 and twice with dielectric-dependent PBE0, 6 runs (142 atoms): 230 to 778 s each on 16 vCPUs (AMD EPYC, Intel Xeon).", "melt and quench of the insulator on the channel with PET-MAD, 10 runs (321 atoms): 664 to 4,198 s each on 16 vCPUs (AMD EPYC, Intel Xeon).", "r²SCAN relaxation of the stack in our DFT code, 10 runs (411 atoms): 294 to 459 s each on 16 vCPUs (AMD EPYC, Intel Xeon)."]}